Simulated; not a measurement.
{"formula": "InWO4F", "space_group": "C2/m", "property": "Bader charges", "method": {"name": "r²SCAN, with Bader's analysis of the density", "program": "our DFT code", "known_error": "In our tests on over 100 crystals, our DFT code's and VASP's mean charges of an element differed by 0.01 e in the median, and by about 0.3 e at most, in perchlorates, where our DFT code's match a calculation with all the electrons."}, "notes": ["A Bader charge is not an oxidation state: in a salt it's usually smaller, and in an alloy it also counts how the atoms share the space.", "Our own script averages the atoms' charges, and gives any maximum of the density on a bond between two like atoms of a non-metal or metalloid to those atoms.", "The values leave out spin–orbit coupling.", "The remaining notes are on the crystal's structure and ground state.", "In a wide-gap oxide of Ti, V, Nb, Ta, Mo or W, the gap in r²SCAN is typically 0 to 15% below the measured edge of absorption, by our tests."], "structure": {"cell": {"a": 9.167, "b": 7.122, "c": 8.353, "beta": 118.08}, "sites": [["In", "4i", 0.1784, 0, 0.1911], ["W", "4i", 0.3625, 0, 0.7041], ["O", "4i", 0.2254, 0, 0.4672], ["O", "4i", 0.4315, 0, 0.2611], ["O", "8j", 0.1724, 0.2976, 0.1953], ["F", "4i", 0.0816, 0, 0.9074]], "relaxed_in": "r²SCAN", "starting_structure": "a calculated one from the Alexandria database"}, "values": {"mean_charges_e": {"In": 2.16, "W": 3.01, "O": -1.11, "F": -0.75}, "mean_basin_volumes_Å3": {"In": 11.5, "W": 11.9, "O": 18.4, "F": 16.6}}, "ground_state": {"method": "r²SCAN", "program": "our DFT code", "energy_above_hull_meV_per_atom": 29, "magnetic_order": "none"}, "notes_on_the_results": {"notes": ["The basins leave out 6% of the cell, where the density is under 0.001 electrons per bohr³."]}, "run_times": {"this_property": ["Our DFT code, r²SCAN single point with Bader charges (14 atoms, 189 k-points): 9 s on 16 vCPUs (AMD EPYC)."]}}